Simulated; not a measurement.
{"formula": "Ni3Zn2Sb", "space_group": "P-3m1", "property": "electric field gradients and quadrupole couplings", "method": {"name": "r²SCAN", "program": "our DFT code", "known_error": "In our tests on 74 crystals, 83 quadrupole couplings of various elements lay typically 10% from the measured ones, and within 25% four times in five, though small ones can be far off."}, "notes": ["The gradients are for atoms at rest. Vzz is the tensor's principal value of largest size. A coupling is the size of eQVzz/h, for the isotope's tabulated quadrupole moment Q (Stone, IAEA, INDC(NDS)-0833, 2021). A site's number counts its element's sites in the structure's order.", "Spin–orbit coupling is left out, which can move the gradients at and beside Sb. In our tests it moved some heavy elements' by next to nothing, and Bi's in Bi₂Se₃ by over half."], "caution": "Some of these results are doubtful; see the notes after them.", "structure": {"cell": {"a": 4.169, "c": 5.159}, "sites": [["Ni", "1a", 0, 0, 0], ["Ni", "2d", "1/3", "2/3", 0.3376], ["Zn", "2d", "1/3", "2/3", 0.8612], ["Sb", "1b", 0, 0, 0.5]], "relaxed_in": "r²SCAN", "starting_structure": "a calculated one from the Alexandria database"}, "values": {"sites": {"Ni1": {"Vzz_1e21_V_per_m2": 2.66, "asymmetry": 0.0, "isotope": "61Ni", "quadrupole_coupling_size_MHz": 10.4, "highest_NQR_line_MHz": 5.22}, "Ni2": {"Vzz_1e21_V_per_m2": -1.45, "asymmetry": 0.0, "isotope": "61Ni", "quadrupole_coupling_size_MHz": 5.68, "highest_NQR_line_MHz": 2.84}, "Zn": {"Vzz_1e21_V_per_m2": 0.8, "asymmetry": 0.0, "isotope": "67Zn", "quadrupole_coupling_size_MHz": 2.37, "highest_NQR_line_MHz": 0.712}, "Sb": {"Vzz_1e21_V_per_m2": 2.93, "asymmetry": 0.0, "Vzz_axis": "along c (towards a neighbouring Ni)", "isotope": "121Sb", "quadrupole_coupling_size_MHz": 38.4, "highest_NQR_line_MHz": 11.5}}}, "ground_state": {"method": "r²SCAN", "program": "our DFT code", "energy_above_hull_meV_per_atom": 99, "magnetic_order": "none"}, "notes_on_the_results": {"notes": ["By Löwdin's projections, Sb's p orbital along the axis of Vzz holds 1.31 electrons, and the two across it 1.34 each on average. These counts move charge from anions to cations, so they compare only between sites with like neighbours, and to about 0.03 electron. In our tests an imbalance of under 0.2 electron followed the gradient poorly.", "The gradient at Ni1 and Ni2 is less sure than the known error says. In our repeats of gradients over 0.3 × 10²¹ V/m² that passed our other checks, our DFT code's and VASP's sizes differed by over a quarter at 17 of 48 sites of Ni and 12 of 44 of Ir, against 4% of all others.", "At Ni1, Ni2 and Zn, a coarser mesh of k-points may change the gradient by up to a quarter, or by 0.04 × 10²¹ V/m² where it is small."]}, "run_times": {"this_property": ["Our DFT code, r²SCAN single point with electric field gradients (6 atoms, 6,174 k-points): 21 s on 16 vCPUs (Intel Xeon).", "Our DFT code, r²SCAN single point with electric field gradients (6 atoms, 2,250 k-points): 44 s on 4 vCPUs (Intel Xeon).", "Our DFT code, r²SCAN single point (6 atoms, 1,152 k-points): 21 s on 4 vCPUs (Intel Xeon).", "Together these used 9.9 vCPU-minutes."]}}